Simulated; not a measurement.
{"formula": "CaHAsO4·2H2O", "space_group": "Cc", "property": "electric field gradients and quadrupole couplings", "method": {"name": "r²SCAN+rVV10", "program": "dft", "known_error": "In our tests on 74 crystals, 83 quadrupole couplings of various elements lay typically 10% from the measured ones, and within 25% four times in five, though small ones can be far off."}, "notes": ["The gradients are for atoms at rest. Vzz is the tensor's principal value of largest size. A coupling is the size of eQVzz/h, for the isotope's tabulated quadrupole moment Q (Stone, IAEA, INDC(NDS)-0833, 2021). A site's number counts its element's sites in the structure's order.", "Our tests had no ²H. Where water or a CH₃, NH₃ or NH₄ group turns, a measured coupling is an average, and can be far smaller.", "The remaining notes are on the crystal's structure and ground state.", "The gap in r²SCAN+rVV10 is typically 20 to 30% too narrow, by our tests."], "caution": "Some of these results are doubtful; see the notes after them.", "values": {"sites": {"Ca": {"Vzz_1e21_V_per_m2": 1.87, "asymmetry": 0.8, "isotope": "43Ca", "quadrupole_coupling_size_MHz": 1.84, "highest_NQR_line_MHz": 0.368}, "H1": {"Vzz_1e21_V_per_m2": 3.69, "asymmetry": 0.13, "isotope": "2H", "quadrupole_coupling_size_MHz": 0.255, "highest_NQR_line_MHz": 0.199}, "H2": {"Vzz_1e21_V_per_m2": 3.13, "asymmetry": 0.12, "isotope": "2H", "quadrupole_coupling_size_MHz": 0.216, "highest_NQR_line_MHz": 0.169}, "H3": {"Vzz_1e21_V_per_m2": 3.18, "asymmetry": 0.11, "isotope": "2H", "quadrupole_coupling_size_MHz": 0.22, "highest_NQR_line_MHz": 0.171}, "H4": {"Vzz_1e21_V_per_m2": 3.61, "asymmetry": 0.14, "isotope": "2H", "quadrupole_coupling_size_MHz": 0.25, "highest_NQR_line_MHz": 0.196}, "H5": {"Vzz_1e21_V_per_m2": 2.7, "asymmetry": 0.11, "isotope": "2H", "quadrupole_coupling_size_MHz": 0.186, "highest_NQR_line_MHz": 0.145}, "As": {"Vzz_1e21_V_per_m2": 10.0, "asymmetry": 0.57, "Vzz_axis": "towards a neighbouring O", "isotope": "75As", "quadrupole_coupling_size_MHz": 75.5, "highest_NQR_line_MHz": 39.7}, "O1": {"Vzz_1e21_V_per_m2": 12.9, "asymmetry": 0.06, "isotope": "17O", "quadrupole_coupling_size_MHz": 8.01, "highest_NQR_line_MHz": 2.4}, "O2": {"Vzz_1e21_V_per_m2": -12.1, "asymmetry": 0.88, "isotope": "17O", "quadrupole_coupling_size_MHz": 7.51, "highest_NQR_line_MHz": 2.03}, "O3": {"Vzz_1e21_V_per_m2": -12.0, "asymmetry": 0.87, "isotope": "17O", "quadrupole_coupling_size_MHz": 7.43, "highest_NQR_line_MHz": 2.01}, "O4": {"Vzz_1e21_V_per_m2": -14.2, "asymmetry": 0.78, "isotope": "17O", "quadrupole_coupling_size_MHz": 8.77, "highest_NQR_line_MHz": 2.41}, "O5": {"Vzz_1e21_V_per_m2": 13.1, "asymmetry": 0.05, "isotope": "17O", "quadrupole_coupling_size_MHz": 8.12, "highest_NQR_line_MHz": 2.43}, "O6": {"Vzz_1e21_V_per_m2": 12.1, "asymmetry": 0.18, "isotope": "17O", "quadrupole_coupling_size_MHz": 7.48, "highest_NQR_line_MHz": 2.23}}}, "structure": {"cell": {"a": 6.506, "b": 15.32, "c": 5.922, "beta": 121.09}, "sites": [["Ca", "4a", 0, 0.1714, 0], ["H", "4a", 0.0929, 0.4337, 0.1073], ["H", "4a", 0.2487, 0.0095, 0.3468], ["H", "4a", 0.2353, 0.085, 0.5176], ["H", "4a", 0.2625, 0.4899, 0.7695], ["H", "4a", 0.2982, 0.3344, 0.9051], ["As", "4a", 0.4806, 0.1753, 0.9844], ["O", "4a", 0.0878, 0.2792, 0.3113], ["O", "4a", 0.2363, 0.374, 0.7485], ["O", "4a", 0.2505, 0.0737, 0.3628], ["O", "4a", 0.2514, 0.4466, 0.2585], ["O", "4a", 0.2633, 0.1012, 0.8289], ["O", "4a", 0.374, 0.2494, 0.109]], "relaxed_in": "r²SCAN+rVV10", "starting_structure": "a measured one from the Crystallography Open Database"}, "ground_state": {"method": "r²SCAN+rVV10", "program": "dft", "energy_above_hull_meV_per_atom": 1, "magnetic_order": "none"}, "notes_on_the_results": {"notes": ["By Löwdin's projections, As's p orbital along the axis of Vzz holds 0.67 electrons, and the two across it 0.67 each on average. These counts move charge from anions to cations, so they compare only between sites with like neighbours, and to about 0.03 electron. In our tests an imbalance of under 0.2 electron followed the gradient poorly.", "Where the asymmetry is near 1, Vzz's sign and axis say little.", "The remaining notes are on the crystal's structure and ground state.", "Learned potentials relaxed some other structures of this formula and put them higher, and DFT didn't calculate them, so one may still be lower."]}, "run_times": {"this_property": ["r²SCAN+rVV10 single point with electric field gradients (26 atoms, 168 k-points): 15 s on 16 vCPUs (AMD EPYC).", "r²SCAN+rVV10 single point (26 atoms, 168 k-points): 19 s on 16 vCPUs (AMD EPYC).", "Together these used 9.1 vCPU-minutes."]}}